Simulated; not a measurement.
{"material": "amorphous SiO₂/largely crystalline HfO₂ with an oxide layer of 50% Eu and 50% La", "family": "dipole layers between amorphous silica and largely crystalline hafnia", "design": {"dopant": "La", "codopant": "Eu", "share": 50}, "added_cations_1e14_per_cm2": {"Eu": 3.63, "La": 3.63}, "method": "Learned potentials made this structure. NEP89 quenched the two films, and PET-MAD relaxed them, and then, with every mass set to 25 u, melted the middle of the stack at 5000 K, held it at 3200 K for 4.5 ps, cooled it to 1400 K in 9 ps and then to 100 K, and relaxed it. r²SCAN in VASP at 420 eV (PAW, Γ point, dipole correction) then relaxed it for up to 12 steps, towards 0.12 eV/Å. Atoms tagged 0 stayed where the potentials put them, and those tagged 2 moved as one body. A threshold shift is the vacuum step of a blank, which is the same stack with a layer of HfO₂, less this stack's. The learned potential is poor for open 4f shells, so it melted Y in place of Eu, and only the DFT relaxation tells the two apart. There Eu is trivalent, with its 4f electrons held in the core, so their levels are left out of the gap. Our DFT code has no PAW file of Eu, Gd or Yb with 4f in the core, so VASP calculated these cells. The undoped ones are our DFT code's.", "check_against_measurements": "This method missed its check: for six elements, differences between mean shifts were 0.32 V off, where 0.25 was allowed and predicting no change gives 0.44. That supports a large change's direction, and not its size. The other quantities are unchecked. No measured shift was compared for Eu.", "limits": "There is no silicon channel, gate metal or fixed charge, and the layer was put at the interface by hand. The potentials have no explicit long-range electrostatics. PET-MAD's energies favour large dipoles more than r²SCAN's do, so it probably exaggerates differences between layers. The slab's free faces can set its gap. The melt's height is fixed by an assumed volume for each oxide, which the added thickness mostly repeats.", "note": "This is one small glass. Its step scatters from glass to glass by 0.6 to 1.2 V, depending on the layer, so only the mean of many is a prediction. A state's shares are of its weight inside VASP's PAW spheres, and another division would give other shares.", "zero_of_the_shifts": "The blank only adds HfO₂ to HfO₂, which should shift nothing, yet its vacuum step lies 0.26 ± 0.05 V from that of the stack with no layer, for an unknown cause. So the zero of these shifts is unsure by about that much, and those from the blank were mostly more negative than the measured ones.", "threshold_shift_of_all_cells_V": {"mean": -0.536, "standard_error": 0.068, "cells": 127, "mean_from_the_stack_with_no_layer": -0.275}, "r2SCAN": {"vacuum_step_hafnia_less_silica_eV": -0.556, "slab_gap_eV": 3.743, "highest_filled_state_shares": {"O": 0.9, "Si": 0.0, "Hf": 0.02, "La": 0.01, "Eu": 0.07}, "lowest_empty_state_shares": {"O": 0.15, "Si": 0.0, "Hf": 0.81, "La": 0.01, "Eu": 0.04}, "threshold_shift_V": -0.734, "largest_force_left_eV_per_angstrom": 0.11, "dopants": {"Eu": {"effective_coordination_number": 5.36, "oxygen_bond_angstrom": 2.313, "share_of_its_oxygens_on_Si": 0.3, "share_of_its_oxygens_on_Hf": 0.75}, "La": {"effective_coordination_number": 5.9, "oxygen_bond_angstrom": 2.432, "share_of_its_oxygens_on_Si": 0.35, "share_of_its_oxygens_on_Hf": 0.74}}, "Si_O_Si_bridges": 43, "oxygens_on_one_Si": 10, "O_O_bonds": 0}, "structure_from_the_learned_potentials": {"cell_angstrom": [10.5, 10.5, 29.0], "elements": "O O O Si O Si Si Si Si O O O Si O O Si O O Si O Si O O Si O Si O Si O Si O O O O O Si O O Si O Si O O O O O O Si O O O O O O O Si O Si Si Si Si O Si O O O O O Si O O O O Hf O Hf Hf O O O O O O O O O Hf Hf O O O Hf O Hf O O O O Hf O Hf O O O Hf O Hf Hf O O O O Hf Hf Hf O Hf Hf O Hf O O O Hf Hf Hf O O O Hf O Hf O O O O O O O O Hf O O O O La O O O La O Eu O La O La Eu Eu O O Eu O O O", "tags": "10100111100101111100001100001000111111010101001000010001111010110101010022122122122221112121112222212211211121221221111211112212122111212111122211111111111111111111", "positions_angstrom": [[2.718, 5.269, 10.231], [8.64, 5.703, 7.426], [2.427, 9.858, 8.997], [5.654, 4.928, 6.616], [6.681, 10.021, 8.726], [6.248, 1.066, 8.969], [9.418, 4.733, 10.969], [2.569, 6.5, 11.33], [1.528, 4.8, 9.187], [6.353, 4.644, 8.063], [8.553, 8.902, 7.308], [1.687, 2.387, 12.067], [1.719, 0.686, 8.407], [5.238, 1.536, 15.554], [6.482, 7.243, 11.47], [8.486, 0.907, 10.573], [5.193, 9.506, 11.918], [9.744, 1.392, 11.456], [2.967, 1.622, 5.838], [2.766, 3.223, 5.527], [8.082, 9.222, 8.805], [2.188, 3.916, 7.896], [8.078, 7.887, 9.679], [0.915, 1.247, 11.329], [8.873, 7.211, 5.279], [7.969, 4.474, 8.273], [9.904, 9.843, 5.267], [2.728, 4.519, 6.48], [9.188, 6.326, 11.42], [0.227, 0.651, 5.808], [0.451, 7.987, 6.648], [4.494, 1.259, 5.344], [5.177, 1.508, 12.867], [9.068, 10.207, 9.657], [8.281, 4.494, 9.837], [2.929, 8.366, 9.225], [1.217, 1.423, 9.737], [8.624, 8.544, 12.419], [8.563, 2.838, 5.885], [1.265, 10.341, 12.096], [8.208, 5.837, 5.855], [5.21, 1.065, 10.226], [2.876, 1.287, 7.432], [0.556, 0.226, 14.62], [8.455, 3.114, 7.499], [5.592, 3.574, 5.751], [9.227, 4.0, 12.374], [9.53, 8.482, 6.094], [0.432, 0.506, 7.424], [6.58, 5.996, 5.808], [1.726, 0.815, 5.146], [2.02, 7.742, 10.435], [4.114, 5.325, 6.742], [0.811, 6.047, 8.435], [7.326, 1.817, 5.47], [8.079, 7.556, 11.271], [3.974, 7.074, 12.042], [1.542, 9.867, 13.657], [5.08, 8.022, 11.272], [1.43, 6.865, 7.183], [5.352, 2.469, 14.198], [1.761, 5.754, 6.032], [5.669, 0.536, 11.71], [0.327, 4.317, 10.207], [8.563, 4.352, 5.199], [1.762, 6.054, 12.627], [5.712, 1.647, 7.583], [4.477, 8.204, 9.756], [5.797, 2.002, 6.012], [7.583, 1.819, 9.575], [2.737, 7.598, 7.813], [9.898, 2.016, 5.504], [8.193, 3.016, 22.041], [9.667, 10.015, 23.425], [7.209, 6.166, 17.882], [9.669, 3.015, 23.426], [1.83, 8.265, 22.322], [7.02, 8.116, 20.281], [0.463, 4.763, 23.793], [2.943, 6.515, 22.038], [2.423, 0.918, 16.615], [5.664, 6.517, 21.844], [8.522, 1.267, 23.854], [3.27, 4.765, 23.852], [8.191, 6.518, 22.042], [6.81, 2.8, 17.89], [0.747, 3.243, 19.555], [0.747, 9.862, 19.749], [0.462, 8.266, 23.796], [6.843, 3.092, 14.186], [5.662, 10.016, 21.845], [9.278, 9.139, 17.392], [1.53, 5.063, 20.259], [10.49, 6.52, 19.799], [0.416, 3.015, 21.838], [5.711, 1.265, 23.801], [2.945, 3.016, 22.037], [8.522, 8.268, 23.854], [4.416, 3.014, 23.428], [1.367, 1.3, 20.134], [7.08, 1.267, 22.329], [3.269, 1.266, 23.851], [1.371, 3.082, 15.739], [0.505, 6.442, 17.889], [7.081, 4.766, 22.328], [1.716, 8.171, 20.122], [6.026, 6.443, 19.584], [6.781, 0.612, 16.662], [0.414, 10.014, 21.839], [4.69, 5.004, 18.883], [0.414, 6.516, 21.839], [8.523, 4.768, 23.853], [3.668, 9.94, 16.166], [7.078, 8.267, 22.331], [1.832, 4.764, 22.322], [10.149, 2.676, 17.957], [0.594, 4.803, 16.562], [0.326, 1.442, 16.349], [6.992, 4.631, 20.148], [4.414, 10.015, 23.429], [0.386, 10.312, 17.855], [1.869, 4.023, 18.079], [9.732, 8.473, 19.358], [8.603, 4.082, 14.355], [1.831, 1.266, 22.322], [9.667, 6.516, 23.425], [9.591, 4.715, 19.532], [5.711, 4.765, 23.798], [4.692, 7.831, 19.047], [4.414, 6.514, 23.428], [5.666, 3.015, 21.844], [5.687, 2.926, 19.71], [6.711, 1.257, 20.195], [5.078, 10.443, 17.546], [3.269, 8.265, 23.85], [0.028, 5.154, 14.574], [0.462, 1.266, 23.793], [8.896, 0.479, 16.499], [1.086, 8.323, 13.806], [6.905, 9.975, 15.078], [8.097, 4.332, 18.176], [2.942, 10.016, 22.038], [8.191, 10.016, 22.041], [5.71, 8.265, 23.803], [9.485, 2.308, 14.82], [1.913, 3.882, 13.601], [3.082, 9.826, 14.169], [7.349, 0.511, 11.726], [7.358, 9.394, 17.795], [2.968, 6.571, 18.236], [7.851, 6.049, 14.351], [5.814, 9.742, 19.551], [4.077, 2.188, 19.051], [3.624, 2.97, 16.968], [9.135, 8.184, 15.672], [8.728, 0.19, 13.921], [2.993, 7.311, 14.623], [6.927, 7.451, 15.786], [8.978, 4.557, 16.443], [4.135, 3.505, 14.365], [9.807, 7.05, 13.75], [4.89, 7.908, 15.422], [2.6, 8.418, 16.663], [2.39, 5.637, 15.903]]}, "structure_after_r2SCAN": {"cell_angstrom": [10.5, 10.5, 29.0], "elements": "O O O Si O Si Si Si Si O O O Si O O Si O O Si O Si O O Si O Si O Si O Si O O O O O Si O O Si O Si O O O O O O Si O O O O O O O Si O Si Si Si Si O Si O O O O O Si O O O O Hf O Hf Hf O O O O O O O O O Hf Hf O O O Hf O Hf O O O O Hf O Hf O O O Hf O Hf Hf O O O O Hf Hf Hf O Hf Hf O Hf O O O Hf Hf Hf O O O Hf O Hf O O O O O O O O Hf O O O O La O O O La O Eu O La O La Eu Eu O O Eu O O O", "tags": "10100111100101111100001100001000111111010101001000010001111010110101010022122122122221112121112222212211211121221221111211112212122111212111122211111111111111111111", "positions_angstrom": [[2.73, 5.268, 10.188], [8.64, 5.703, 7.426], [2.428, 9.86, 8.991], [5.654, 4.928, 6.616], [6.681, 10.021, 8.726], [6.24, 1.061, 8.967], [9.437, 4.712, 10.928], [2.549, 6.483, 11.291], [1.529, 4.788, 9.17], [6.353, 4.644, 8.063], [8.553, 8.902, 7.308], [1.708, 2.389, 12.032], [1.719, 0.686, 8.407], [5.299, 1.508, 15.466], [6.478, 7.18, 11.437], [8.484, 0.909, 10.551], [5.22, 9.457, 11.89], [9.744, 1.404, 11.424], [2.967, 1.622, 5.838], [2.766, 3.223, 5.527], [8.082, 9.222, 8.805], [2.188, 3.916, 7.896], [8.043, 7.872, 9.645], [0.913, 1.267, 11.292], [8.873, 7.211, 5.279], [7.969, 4.474, 8.273], [9.904, 9.843, 5.267], [2.728, 4.519, 6.48], [9.208, 6.312, 11.32], [0.227, 0.651, 5.808], [0.451, 7.987, 6.648], [4.494, 1.259, 5.344], [5.161, 1.493, 12.805], [9.077, 10.201, 9.647], [8.273, 4.459, 9.83], [2.931, 8.368, 9.222], [1.203, 1.453, 9.703], [8.629, 8.515, 12.358], [8.563, 2.838, 5.885], [1.284, 10.338, 11.994], [8.208, 5.837, 5.855], [5.19, 1.033, 10.207], [2.876, 1.287, 7.432], [0.643, 0.169, 14.532], [8.455, 3.114, 7.499], [5.592, 3.574, 5.751], [9.285, 4.005, 12.339], [9.53, 8.482, 6.094], [0.432, 0.506, 7.424], [6.58, 5.996, 5.808], [1.726, 0.815, 5.146], [2.011, 7.743, 10.421], [4.114, 5.325, 6.742], [0.811, 6.047, 8.435], [7.326, 1.817, 5.47], [8.071, 7.519, 11.23], [3.961, 7.025, 12.006], [1.629, 9.849, 13.537], [5.083, 7.974, 11.25], [1.43, 6.865, 7.183], [5.455, 2.434, 14.121], [1.761, 5.754, 6.032], [5.67, 0.494, 11.682], [0.324, 4.283, 10.152], [8.563, 4.352, 5.199], [1.697, 6.001, 12.545], [5.712, 1.647, 7.583], [4.477, 8.18, 9.738], [5.797, 2.002, 6.012], [7.577, 1.819, 9.556], [2.737, 7.598, 7.813], [9.898, 2.016, 5.504], [8.273, 2.932, 21.876], [9.746, 9.931, 23.261], [7.283, 6.056, 17.769], [9.748, 2.931, 23.261], [1.909, 8.181, 22.158], [7.093, 8.002, 20.122], [0.542, 4.679, 23.628], [3.022, 6.431, 21.873], [2.519, 0.827, 16.505], [5.743, 6.433, 21.679], [8.601, 1.182, 23.689], [3.35, 4.681, 23.687], [8.271, 6.434, 21.877], [6.897, 2.71, 17.748], [0.814, 3.175, 19.441], [0.831, 9.78, 19.599], [0.542, 8.182, 23.632], [6.995, 2.927, 14.087], [5.742, 9.932, 21.68], [9.368, 9.124, 17.239], [1.596, 4.994, 20.116], [10.553, 6.45, 19.662], [0.496, 2.93, 21.673], [5.79, 1.181, 23.636], [3.024, 2.932, 21.873], [8.602, 8.184, 23.69], [4.496, 2.93, 23.263], [1.416, 1.222, 19.987], [7.159, 1.183, 22.165], [3.349, 1.182, 23.686], [1.519, 2.99, 15.651], [0.56, 6.309, 17.762], [7.161, 4.682, 22.163], [1.777, 8.074, 19.967], [6.1, 6.344, 19.45], [6.866, 0.593, 16.544], [0.493, 9.93, 21.674], [4.788, 4.847, 18.761], [0.494, 6.432, 21.674], [8.602, 4.684, 23.688], [3.766, 9.865, 16.0], [7.157, 8.183, 22.166], [1.911, 4.68, 22.158], [10.25, 2.7, 17.782], [0.642, 4.644, 16.508], [0.452, 1.363, 16.22], [7.079, 4.539, 20.006], [4.493, 9.931, 23.264], [0.46, 10.286, 17.73], [1.969, 3.907, 18.004], [9.835, 8.406, 19.177], [8.699, 4.003, 14.312], [1.91, 1.182, 22.157], [9.747, 6.432, 23.261], [9.666, 4.644, 19.428], [5.791, 4.681, 23.633], [4.781, 7.692, 18.852], [4.494, 6.43, 23.263], [5.745, 2.931, 21.679], [5.772, 2.835, 19.579], [6.853, 1.205, 20.062], [5.173, 10.352, 17.346], [3.349, 8.181, 23.685], [0.14, 5.043, 14.548], [0.541, 1.182, 23.629], [8.977, 0.458, 16.381], [1.205, 8.302, 13.666], [6.973, 10.019, 14.928], [8.176, 4.238, 18.08], [3.021, 9.932, 21.874], [8.27, 9.932, 21.877], [5.789, 8.181, 23.638], [9.647, 2.276, 14.728], [2.06, 3.846, 13.572], [3.167, 9.873, 14.026], [7.348, 0.484, 11.684], [7.453, 9.337, 17.62], [3.018, 6.422, 18.142], [7.941, 5.948, 14.268], [5.857, 9.68, 19.385], [4.21, 1.998, 18.948], [3.722, 2.889, 16.881], [9.232, 8.191, 15.516], [8.814, 0.145, 13.83], [3.054, 7.206, 14.554], [7.002, 7.398, 15.706], [9.02, 4.493, 16.348], [4.317, 3.562, 14.29], [9.936, 6.957, 13.619], [4.965, 7.965, 15.258], [2.673, 8.353, 16.522], [2.501, 5.497, 15.875]]}, "run_times": ["melt and quench of 2 cells with the learned potential PET-MAD, 64 runs (164 atoms): 2,066 to 4,894 s each on 4 vCPUs (AMD EPYC, Intel Xeon).", "r²SCAN relaxation in VASP, 127 runs (164 atoms): 2,316 to 6,812 s each on 16 vCPUs (AMD EPYC, Intel Xeon).", "HSE06 single point in VASP, 4 runs (164 atoms): 1,960 to 2,099 s each on 16 vCPUs (AMD EPYC)."]}